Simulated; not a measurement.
{"formula": "Ba2MgAg2", "space_group": "P4/mbm", "property": "orbital make-up of the electronic states", "method": {"name": "r²SCAN, with Löwdin's projections of the states", "program": "our DFT code", "known_error": "In our tests on 61 crystals, our DFT code and VASP agreed within 0.05 eV on a centre and 1 point on a share nine times in ten, but another choice of orbitals often changes a share by 10 to 60% of itself, and typically moves a centre by 0.1 eV, or by 0.3 for an early metal's d and 0.7 for a metal's p."}, "notes": ["Our DFT code projects the states on free atoms' orbitals, made orthogonal by Löwdin's method, and our own script averages over energy, so counts and shares are approximate.", "A shell's centre is the mean energy of the middle 80% of its filled states, over all its element's atoms, and its marks are the means around their 10% and 90% points. Its count includes its share of the bonds, so a formally empty shell has one too.", "Energies are from the Fermi level, and states are counted down to −12 eV, or −17 for Ba 5p. A shell may have gaps between its marks, so its centre is a mean and needn't be a level. Weight in a distant band can pull a mark far out, and the centre too.", "Densities of states are of both spins, and are converged to about 5%, except beside narrow peaks and in dips. Those at the Fermi level are averaged over about 0.1 eV, so beside a steep edge they take in its tail.", "The rest of the states lies in shells that aren't named, such as most elements' outer s, or in no orbital, as between the atoms. Most metals' empty p shells aren't projected on, so their neighbours' counts and shares take in part of that weight.", "The empty d shell of Ba is projected on for the shares, and not for the counts.", "The d shell of Ba is wide enough to take in part of the neighbours' states, so its weight at the Fermi level can be too high.", "These states are calculated without spin–orbit coupling, which would split Ba 5p."], "structure": {"cell": {"a": 8.533, "c": 4.627}, "sites": [["Ba", "4g", 0.1791, 0.6791, 0], ["Mg", "2b", 0, 0, 0.5], ["Ag", "4h", 0.3807, 0.8807, 0.5]], "relaxed_in": "r²SCAN", "starting_structure": "a calculated one from the Alexandria database"}, "values": {"filled_shells": {"Ba 5p": {"electrons_per_atom": 6.0, "centre_eV": -14.25, "lower_mark_eV": -14.4, "upper_mark_eV": -14.1}, "Ag 4d": {"electrons_per_atom": 9.9, "centre_eV": -5.05, "lower_mark_eV": -5.5, "upper_mark_eV": -4.7}}, "states_at_the_fermi_level_per_eV_per_atom": 0.71, "mean_states_per_eV_per_atom_in_ranges_from_the_fermi_level": {"−1.5 to 0 eV": 0.42, "−0.3 to 0 eV": 0.58, "0 to 0.3 eV": 0.8, "0 to 1.5 eV": 0.9}, "shares_at_the_fermi_level_percent": {"Ba 5d": 64, "Ag 4d": 1, "the rest": 35}, "states_at_the_fermi_level_per_eV_per_atom_of_its_element": {"Ba 5d": 1.12, "Ag 4d": 0.026}}, "ground_state": {"method": "r²SCAN", "program": "our DFT code", "energy_above_hull_meV_per_atom": 40, "magnetic_order": "none"}, "notes_on_the_results": {"notes": ["Within 1.5 eV of the Fermi level the density of states, per eV and atom and averaged over about 0.1 eV, is highest (1.21) at the upper end of that range. Within 1.5 eV of the Fermi level it is lowest (0.27) at −0.95 eV.", "The remaining notes are on the crystal's structure and ground state.", "Another structure of this formula, one from Alexandria in space group C2/m, lies 20 meV per atom below the crystal."]}, "run_times": {"this_property": ["Our DFT code, r²SCAN single point with density of states, 2 runs (10 atoms, 128 k-points, 896-point k-mesh for the density of states): 23 to 27 s each on 16 vCPUs (AMD EPYC).", "Of these, the runs added for the analysis of the shells (methods run: r²SCAN) used 7.2 vCPU-minutes.", "Of these, the runs added for the analysis of the Fermi level (methods run: r²SCAN) used 6.1 vCPU-minutes.", "A calculation may also rest on runs that weren't added for it."]}}